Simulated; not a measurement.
{"formula": "AgGaTe2", "space_group": "P2_1/c", "property": "dielectric response", "method": {"name": "r²SCAN perturbation theory for the field, and r²SCAN+rVV10 finite displacements for the vibrations, at 0 K", "program": "dft", "known_error": "In our tests against measurements, in r²SCAN, electronic permittivities over 5, in transition metals' compounds, were typically 16% too high (12 crystals), and static ones under 20 in those compounds were 13% off (10, mostly measured at room temperature)."}, "notes": ["In our tests on crystals that have gaps under 1.5 eV and no Pb or Bi, the electronic permittivity was up to 40% off.", "The indices and the reflectance, at normal incidence, hold well below the gap and above the vibrations, and the polarisability is by Clausius and Mossotti's relation. A single permittivity is a mean over directions, and the single index and the reflectance follow from the mean electronic permittivity. The principal indices are listed lowest first, and the birefringence is their spread.", "Tensors have x along a and y in the plane of a and b, and a Born tensor is that of the atom at its site's listed position, with a row for each direction of the field. An element's sites are numbered in the structure's order.", "The listed frequencies are harmonic, at Γ and transverse, with each degenerate set given once. Stability away from Γ wasn't calculated.", "The values leave out spin–orbit coupling.", "The remaining notes are on the crystal's structure and ground state.", "r²SCAN+rVV10 puts Cu's and Ag's filled d levels too high, so such a compound's gap is typically 0.6 to 1.1 eV too narrow, and can close."], "caution": "Some of these results are doubtful; see the notes after them.", "values": {"static_permittivity": 12.6, "electronic_permittivity": 10.2, "ionic_permittivity": 2.49, "refractive_index": 3.19, "principal_refractive_indices": [3.045, 3.151, 3.356], "birefringence": 0.311, "reflectance_below_the_gap": 0.273, "electronic_polarisability_Å3_per_formula_unit": 21.1, "static_permittivity_tensor": [[14.8, 0, 0.1], [0, 11.3, 0], [0.1, 0, 11.9]], "electronic_permittivity_tensor": [[11.2, 0, -0.12], [0, 9.27, 0], [-0.12, 0, 9.94]], "born_charges_e": [{"site": "Ag", "mean": 1.15, "tensor": [[1.18, -0.04, 0.05], [0.08, 1.25, 0.05], [0.15, 0.11, 1.03]]}, {"site": "Ga", "mean": 2.4, "tensor": [[2.94, -0.55, 0.03], [-0.96, 1.94, 0.05], [-0.15, -0.28, 2.32]]}, {"site": "Te1", "mean": -1.83, "tensor": [[-1.98, 0.1, 0.61], [-0.07, -1.49, -0.45], [0.46, -0.39, -2.01]]}, {"site": "Te2", "mean": -1.72, "tensor": [[-2.14, -0.16, -0.69], [-0.24, -1.69, 0.19], [-0.46, 0.14, -1.33]]}], "infrared_active_frequencies_cm-1": [28, 39, 42, 55, 55, 74, 83, 93, 103, 107, 124, 127, 135, 140, 142, 180, 190, 206, 212, 215, 221], "permittivity_that_each_adds": [0.01, 0.25, 0.03, 0.03, 0.03, 0.09, 0.33, 0.0, 0.04, 0.0, 0.1, 0.0, 0.04, 0.06, 0.07, 0.4, 0.15, 0.19, 0.19, 0.01, 0.46], "other_optical_frequencies_cm-1": [31, 32, 36, 46, 53, 57, 64, 64, 70, 94, 94, 102, 117, 119, 136, 136, 149, 154, 175, 179, 188, 195, 223, 228], "highest_polar_longitudinal_frequency_cm-1": 235}, "measured": ["Measured on AgGaTe2 (chalcopyrite, I-42d): electronic permittivity 11 (along c).", "Measured on AgGaTe2 (I-42d): electronic permittivity 11 (along c, 300 K).", "Measured on AgGaTe2 (I-42d): electronic permittivity 11.86 (in the basal plane, 300 K).", "Measured on AgGaTe2 (I-42d): refractive index 3 (infrared refractive index).", "Measured on AgGaTe2 (chalcopyrite, I-42d): refractive index 3.3.", "Measured on AgGaTe2 (I-42d): size of the birefringence 0.017 (at 15000 nm).", "Measured on AgGaTe2 (I-42d): size of the birefringence 0.038 (at 1300 nm).", "Measured on AgGaTe2 (chalcopyrite, I-42d): static permittivity 15 (in the basal plane).", "Measured on AgGaTe2 (I-42d): static permittivity 15 (in the basal plane, 300 K)."], "structure": {"cell": {"a": 8.365, "b": 8.196, "c": 7.517, "beta": 114.28}, "sites": [["Ag", "4e", 0.1181, 0.1088, 0.4298], ["Ga", "4e", 0.336, 0.6303, 0.5051], ["Te", "4e", 0.1596, 0.6601, 0.7262], ["Te", "4e", 0.3204, 0.1494, 0.8279]], "relaxed_in": "r²SCAN+rVV10", "starting_structure": "a calculated one from the Open Quantum Materials Database"}, "ground_state": {"method": "r²SCAN+rVV10", "program": "dft", "energy_above_hull_meV_per_atom": 44, "magnetic_order": "none"}, "notes_on_the_results": {"notes": ["The least direct gap is only 0.92 eV in r²SCAN+rVV10, whose gaps are usually too narrow, so the electronic permittivity and the figures that grow with it may be too large. In our tests r²SCAN's ε∞ was 7% above measurement in GaAs, but 29% in Cu₂O, whose band edge has d states.", "Of the 2.49 that the ions add to the mean permittivity, 0.46 comes from the vibration at 221 cm⁻¹ (kinetic energy 75% Ga and 25% Te), 0.40 from that at 180 cm⁻¹ (59% Ga and 40% Te) and 0.33 from that at 83 cm⁻¹ (61% Ag and 33% Te). The lowest vibration that adds 0.1 or more is at 39 cm⁻¹ (52% Ag, 37% Te and 12% Ga), and adds 0.25. The polar vibrations' mean frequency, weighted by what each adds and taken over inverse squares, is 88 cm⁻¹.", "The lowest optical vibration's kinetic energy is 73% Ag and 25% Te, and the highest one's 78% Ga and 22% Te.", "The structure's symmetry forbids piezoelectricity.", "The remaining notes are on the crystal's structure and ground state.", "The crystal lies 44 meV per atom above another structure of this formula, a measured one (COD 1509354) in space group I-42d."]}, "run_times": {"this_property": ["r²SCAN+rVV10 finite-difference Γ-point phonons with their ground state (16 atoms, 48 k-points): 7.3 min on 16 vCPUs (Intel Xeon).", "r²SCAN DFPT permittivity and Born charges with their ground state (16 atoms, 48 k-points, further k-points of its own for the field's response): 4.2 min on 16 vCPUs (Intel Xeon).", "Together these used 3.1 vCPU-hours."]}}